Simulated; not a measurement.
{"formula": "SrAuSn2", "space_group": "P2_1/m", "property": "electric field gradients and quadrupole couplings", "method": {"name": "r²SCAN", "program": "dft", "known_error": "These runs use's own PAW data, which differ from the ground state's."}, "notes": ["The gradients are for atoms at rest. Vzz is the tensor's principal value of largest size. A coupling is the size of eQVzz/h, for the isotope's tabulated quadrupole moment Q (Stone, IAEA, INDC(NDS)-0833, 2021). A site's number counts its element's sites in the structure's order.", "Spin–orbit coupling is left out, which can move the gradients at and beside Au and Sn. In our tests it moved some heavy elements' by next to nothing, and Bi's in Bi₂Se₃ by over half.", "The remaining notes are on the crystal's structure and ground state.", "r²SCAN puts grey tin, the reference for Sn, about 0.1 eV per atom too far below white tin, the metal (against the real difference in Mehl et al., arXiv:2010.07168). So a metal's formation energy can be about 0.1 eV too high for each Sn atom, as our fit to measured intermetallics also finds, with a wide scatter. That changes its energy above the hull only where elemental Sn is a competing phase."], "caution": "Some of these results are doubtful; see the notes after them.", "structure": {"cell": {"a": 4.707, "b": 4.609, "c": 10.36, "beta": 101.76}, "sites": [["Sr", "2e", 0.1271, 0.25, 0.2173], ["Au", "2e", 0.3494, 0.25, 0.6617], ["Sn", "2e", 0.3967, 0.25, 0.9243], ["Sn", "2e", 0.7632, 0.25, 0.4997]], "relaxed_in": "r²SCAN", "starting_structure": "a calculated one from the Alexandria database"}, "values": {"sites": {"Sr": {"Vzz_1e21_V_per_m2": 2.13, "asymmetry": 0.77, "isotope": "87Sr", "quadrupole_coupling_size_MHz": 15.7, "highest_NQR_line_MHz": 2.49}, "Au": {"Vzz_1e21_V_per_m2": -9.77, "asymmetry": 0.03, "Vzz_axis": "towards a neighbouring Sn", "isotope": "197Au", "quadrupole_coupling_size_MHz": 129, "highest_NQR_line_MHz": 64.6}, "Sn1": {"Vzz_1e21_V_per_m2": -10.0, "asymmetry": 0.4}, "Sn2": {"Vzz_1e21_V_per_m2": -15.7, "asymmetry": 0.3}}}, "ground_state": {"method": "r²SCAN", "program": "dft", "energy_above_hull_meV_per_atom": 6, "magnetic_order": "none"}, "notes_on_the_results": {"notes": ["By Löwdin's projections in the DFT code, Au's d orbitals hold 9.63 electrons, and dxy + dx²−y² − (dxz + dyz)/2 − dz² is +0.01, with z along the axis of Vzz. These counts move charge from anions to cations, so they compare only between sites with like neighbours, and to about 0.03 electron. A positive imbalance makes Vzz more positive, but uneven p orbitals, which aren't counted, often outweigh it.", "The gradient at Au is less sure than the known error says. Those of linear gold(I) were 11 to 38% too small, and those of square-planar gold(III) up to 1.9 mm/s off, most of all where the measured one is near zero.", "At Sr, Sn1 and Sn2, a coarser mesh of k-points may change the gradient by up to a quarter, or by 0.04 × 10²¹ V/m² where it is small."]}, "run_times": {"this_property": ["r²SCAN single point with electric field gradients (8 atoms, 1,848 k-points): 90 s on 16 vCPUs (Intel Xeon).", "r²SCAN single point with electric field gradients on a coarser k-mesh as a check (8 atoms, 880 k-points): 2.2 min on 4 vCPUs (Intel Xeon).", "r²SCAN single point (8 atoms, 420 k-points): 15 s on 16 vCPUs (AMD EPYC).", "Together these used 37 vCPU-minutes."]}}